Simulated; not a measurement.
{"kind": "the pinning of a ferroelectric domain wall by a point defect", "material": "ZnO", "phase": "wurtzite (P6₃mc), whose non-polar parent has flat hexagonal layers. That phase is assumed, and needn't be the stable one, nor switch in practice", "condition": "on its own relaxed lattice", "wall": "180° wall on (10-10), the zigzag inversion boundary IDB*", "defect": "a vacancy of O, neutral", "site": "at (0.667, 0.333, 0) of the non-polar parent's cell", "method": "Plane-wave PAW DFT at 0 K, with no applied field and no zero-point energy, in our DFT code, whose builds are named with the runs below. The main method is r²SCAN+rVV10, on whose forces the structures were relaxed. The periodic cell has 216 sites and two walls, and is 25 Å long. Its vectors are held at the clean cell's, midway through a step. The defect repeats every 9.7 Å along the wall, one to 101 Å², and every energy is for that area. One wall was put at 4 places, 2.8 Å apart. At each, the defect began on its own site, wherever the switching had carried that, and its diffusion wasn't searched. Deep in a domain the defect lies 7.4 Å or more from either wall. Each time DFT relaxed it, the learned potential PET-MAD then relaxed 11 shaken copies, and DFT tried the lowest other forms that it found, and those from the wall's other places, if any. A wall's stated distance leaves out any slide or lean of under a fifth of a step. At its lowest place, the host's moves and any empty site count from a clean cell whose wall lies only about there, which can shift them by 0.1 Å or more. A climbing elastic band joins each place to the next. It began on the clean wall's path, and on another too where PET-MAD found a lower one from other orders of the moving rows. The wall was held flat, so that all the rows of atoms in one plane reverse together, and PET-MAD proposed the band's steps. A wall that moves row by row meets lower barriers. The values in r²SCAN, PBEsol, LDA and HSE06 are single points on the main method's structures, stretched to each one's own lattice, which tend to agree better than separate relaxations would. Our DFT code's energies are on a shifted 2×2×1 k-mesh, at a cutoff of 540 eV (510 in HSE06). Its search for lower electronic states was on for each of those points. They began as closed shells, and all of the main method's were also tested with spin.", "numerical_checks": "For 55 cases in AlN, GaN and ZnO, a cell of 1.5 or 2 times the area, with longer columns, changed 54 bindings by 0.012 eV on average (7% of their mean size, and 0.15 eV at most, though some under 0.04 eV rose by half or more), and one by 0.22 eV, or 46% (GaN's N vacancy with a charge of +3, which took another form in the wider cell). But the barrier through the defect, less the clean wall's, fell in 46 of the 47 that have one, on average by about 100% of its mean size, and in nine enough to change its sign. For three defects in PbTiO₃, at 2.25 times the area, those two changes were 27% and 87%. For six at HfO₂'s Pbca wall, at twice the area, they were 7% and 104%, and for a charged vacancy the second changed sign. At another of HfO₂'s (010) walls three bindings fell by 8 to 38%, most for a charged vacancy that had held the wall partway through a step. So barriers, and such bindings, hold only for the cell that is named. Other walls of fluorites, and the niobates, hadn't been compared so. In 16 cases VASP's bindings on the same structures differed by 4% on average. Three times as many shaken copies changed none of 15 defects in AlN, HfO₂ and PbTiO₃ by over 1 meV, but shakes can miss a lower form altogether. Only fluorites can have had such starts, and the method says if they did. ", "series": ["The 180° wall on (10-10), the zigzag inversion boundary IDB*, in ZnO, on its own relaxed lattice, with a defect at (0.667, 0.333, 0) of the non-polar parent's cell, in a supercell of 216 sites, changing the defect"], "lab_check": "No measured barrier or binding energy was found, nor any directly measured wall energy, so those are unchecked. The main method met five of six marks on walls' structure and gap, which were set beforehand. At GaN's (10-10) wall one domain's Ga layers lie 7.5 pm along c from the other's N layers, against a measured 8 ± 1 (7% less), and the wall expands by 4.7 pm, against 0 ± 4, which is the miss (1.7% of the planes' spacing; Labat et al., doi:10.1021/acsnano.5b03857). That plane is lower than (11-20), as is seen. The gap there is unchanged within 0.4%, where luminescence suggests a fall of 0.55% (arXiv:1607.04036). That met its mark only barely, so small changes of a gap shouldn't be trusted. In GaN with 31% Sc, the steps between facing columns are 2% larger for the metals, and 15% smaller for N, than those imaged in a film that its authors modelled at that share (arXiv:2312.08645).", "frame": "The wall lies in the xy plane, with the domain A above it and B below, and a step moves it upwards, so that B grows. From the non-polar parent, A's cations are shifted against its anions towards +x, and B's towards −x, and at a 90° wall both towards +z as well. A row is a line of atoms along x.", "meanings": "The binding energy is how far the lowest of the wall's places lies below the defect deep in the domain that it prefers. It's about zero or negative for a defect that repels the wall. The highest climb is the largest rise from any place to a later one as the wall passes, where steps beyond those calculated are taken to have the clean barrier.", "binding_energy_eV": {"r²SCAN+rVV10": 0.096, "r²SCAN": 0.091, "PBEsol": 0.087, "LDA": 0.102, "HSE06": 0.074}, "energy_deep_in_B_less_that_deep_in_A_eV": {"r²SCAN+rVV10": 0.0, "r²SCAN": 0.0, "PBEsol": 0.001, "LDA": 0.001, "HSE06": 0.0}, "clean_wall's_barrier_eV": {"r²SCAN+rVV10": 1.5, "r²SCAN": 1.477, "PBEsol": 1.46, "LDA": 1.59, "HSE06": 1.474}, "barrier_of_the_step_through_the_defect_upwards_and_downwards_eV": {"r²SCAN+rVV10": [1.462, 1.421], "r²SCAN": [1.425, 1.396], "PBEsol": [1.41, 1.385], "LDA": [1.547, 1.508], "HSE06": [1.388, 1.396]}, "highest_climb_to_pass_the_defect_upwards_and_downwards_eV": {"r²SCAN+rVV10": [1.597, 1.596], "r²SCAN": [1.568, 1.568], "PBEsol": [1.548, 1.547], "LDA": [1.693, 1.692], "HSE06": [1.549, 1.549]}, "agreement": "The methods agree on the sign of the defect's binding energy to the wall, and span 27% of the largest value. The methods agree on the sign of the barrier of the step through the defect, as the mean of its two directions, less the clean wall's, and span 29% of the largest value. The methods agree on the sign of the highest climb to pass the defect, in the harder direction, less the clean wall's barrier, and span 28% of the largest value.", "as_the_wall_passes": {"states": ["defect deep in A", "wall 4.7 Å below the defect", "top of band 1", "wall 1.9 Å below the defect", "top of band 2", "wall 0.9 Å above the defect", "top of band 3", "wall 3.7 Å above the defect", "defect deep in B"], "energies_eV": {"r²SCAN+rVV10": [0.0, -0.007, 1.463, -0.096, 1.366, -0.055, 1.438, -0.008, 0.0], "r²SCAN": [0.0, -0.006, 1.445, -0.091, 1.335, -0.061, 1.414, -0.007, 0.0], "PBEsol": [0.0, -0.005, 1.427, -0.087, 1.323, -0.062, 1.4, -0.007, 0.001], "LDA": [0.0, -0.007, 1.55, -0.102, 1.446, -0.062, 1.523, -0.009, 0.001], "HSE06": [0.0, -0.002, 1.456, -0.067, 1.321, -0.074, 1.416, -0.003, 0.0]}}, "in_r²SCAN+rVV10": {"clean_wall_energy_mJ_per_m2": 185, "single_domain": {"lattice_Å": {"a": 3.226, "c": 5.195}, "change_of_polarisation_as_the_wall_passes_by_Berry_phases_µC_per_cm2": 170.3}, "deep_in_A": {"a vacancy of O": {"distances_of_the_nearest_counter_ions_from_the_empty_site_Å": [1.71, 1.71, 1.73, 1.73, 3.25]}, "furthest_move_of_a_host_atom": "Zn, by 0.26 Å"}, "deep_in_B": {"a vacancy of O": {"distances_of_the_nearest_counter_ions_from_the_empty_site_Å": [1.71, 1.71, 1.73, 1.73, 3.25]}, "furthest_move_of_a_host_atom": "Zn, by 0.26 Å"}, "at_the_lowest_of_the_wall's_places": {"a vacancy of O": {"distances_of_the_nearest_counter_ions_from_the_empty_site_Å": [1.68, 1.7, 1.7, 1.73, 3.26]}, "furthest_move_of_a_host_atom": "Zn, by 0.29 Å"}}, "from_the_last_filled_level_to_the_first_empty_one_on_the_k-mesh_deep_in_A_deep_in_B_and_at_the_lowest_place_eV": {"r²SCAN+rVV10": [1.96, 1.97, 1.99], "HSE06": [2.79, 2.8, 2.84], "with_the_walls_and_no_defect": {"r²SCAN+rVV10": 2.0, "HSE06": 3.25}}, "structure_in_r²SCAN+rVV10": {"about": "The atoms within 3.9 Å of the defect at the lowest of the wall's places, in Å from it.", "atoms": ["Zn -1.684 0.001 -0.043", "Zn 0.522 -1.410 -0.796", "Zn 0.521 1.414 -0.796", "Zn 0.567 0.002 1.633", "O -2.523 0.002 1.776", "O -2.511 -1.562 -0.911", "O -2.510 1.565 -0.911", "O 2.543 -1.586 -0.880", "O 2.543 1.589 -0.880", "O 2.543 0.002 1.831", "O 0.023 -1.569 2.716", "O 0.023 1.572 2.716", "O 0.019 -3.173 -0.030", "O 0.019 3.177 -0.030", "O 0.496 -1.587 -2.782", "O 0.496 1.589 -2.782", "Zn 3.256 0.002 -0.009", "Zn -1.953 -1.608 2.756", "Zn -1.953 1.612 2.756", "Zn 0.647 -3.217 1.840", "Zn 0.647 3.221 1.840", "Zn -1.957 -3.220 -0.031", "Zn -1.957 3.223 -0.031", "Zn -0.059 0.001 -3.771"]}, "run_times": ["r²SCAN+rVV10 relaxation of the unit cell in our DFT code, with starts or steps proposed by the learned potential PET-MAD, and its Berry phases (4 atoms): 22 s on 8 vCPUs (AMD EPYC).", "r²SCAN+rVV10 relaxations and elastic bands of a clean wall in our DFT code, with starts or steps proposed by the learned potential PET-MAD (36 atoms): 310 s on 8 vCPUs (AMD EPYC).", "r²SCAN+rVV10 single points in our DFT code, with a search for lower electronic states (36 atoms): 49 s on 8 vCPUs (AMD EPYC).", "r²SCAN+rVV10 relaxations and elastic bands of the clean wall in the defect's cell, in our DFT code, with starts or steps proposed by the learned potential PET-MAD (216 atoms): 1,826 s on 32 vCPUs (AMD EPYC).", "r²SCAN+rVV10 relaxations of the defect with the wall at one place, in our DFT code, with starts or steps proposed by the learned potential PET-MAD, 6 runs (215 atoms): 158 to 176 s each on 16 vCPUs (AMD EPYC).", "r²SCAN+rVV10 relaxations in our DFT code, where the defect's forms at the wall's places differed, from each other's: 5 s on 16 vCPUs (AMD EPYC).", "r²SCAN+rVV10 elastic bands of one step of the wall, in our DFT code, with starts or steps proposed by the learned potential PET-MAD, 3 runs (215 atoms): 927 to 1,812 s each on 16 vCPUs (AMD EPYC).", "r²SCAN+rVV10 single points in our DFT code, with a search for lower electronic states, 2 runs (215 to 216 atoms): 296 to 5,515 s each on 16 vCPUs (AMD EPYC, Intel Xeon).", "r²SCAN relaxation of the unit cell in our DFT code, with starts or steps proposed by the learned potential PET-MAD, and its Berry phases (4 atoms): 23 s on 8 vCPUs (AMD EPYC).", "r²SCAN single points in our DFT code, with a search for lower electronic states, 2 runs (215 to 216 atoms): 309 to 569 s each on 16 vCPUs (AMD EPYC, Intel Xeon).", "PBEsol relaxation of the unit cell in our DFT code, with starts or steps proposed by the learned potential PET-MAD, and its Berry phases (4 atoms): 19 s on 8 vCPUs (AMD EPYC).", "PBEsol single points in our DFT code, with a search for lower electronic states, 2 runs (215 to 216 atoms): 269 to 467 s each on 16 vCPUs (AMD EPYC).", "LDA relaxation of the unit cell in our DFT code, with starts or steps proposed by the learned potential PET-MAD, and its Berry phases (4 atoms): 22 s on 8 vCPUs (AMD EPYC).", "LDA single points in our DFT code, with a search for lower electronic states, 2 runs (215 to 216 atoms): 228 to 456 s each on 16 vCPUs (AMD EPYC).", "HSE06 relaxation of the unit cell in our DFT code, with starts or steps proposed by the learned potential PET-MAD (4 atoms): 25 s on 8 vCPUs (AMD EPYC).", "HSE06 single points in our DFT code, with a search for lower electronic states, 2 runs (215 to 216 atoms): 111 to 184 s each on one H200."]}